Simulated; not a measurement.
{"formula": "Gd(SO4)Cl", "space_group": "P2_1/c", "property": "electric field gradients and quadrupole couplings", "method": {"name": "r²SCAN", "program": "dft", "known_error": "In our tests on 74 crystals, none a known magnet or with a U, 83 quadrupole couplings lay typically 10% from the measured ones, but small ones can be far off, and in four salts with nearly degenerate d orbitals Fe's Mössbauer splittings were mostly 1.6 to 3 times too large."}, "notes": ["The gradients are for atoms at rest. Vzz is the tensor's principal value of largest size. A coupling is the size of eQVzz/h, for the isotope's tabulated quadrupole moment Q (Stone, IAEA, INDC(NDS)-0833, 2021). A site's number counts its element's sites in the structure's order.", "Spin–orbit coupling is left out, which can move the gradients at and beside Gd. In our tests it moved some heavy elements' by next to nothing, and Bi's in Bi₂Se₃ by over half.", "The gradient at Gd is less sure than the known error says: in our tests on three metals, Gd's was 0.4 to 1.6 times the measured one.", "The gradients are those of the magnetic state, whose order, uneven filling of the orbitals or slight distortion can give a site a gradient or an asymmetry that the structure's symmetry forbids. Where it makes a site's atoms differ, the largest is given. An NQR line leaves out the hyperfine field of that order, which would split it.", "The remaining notes are on the crystal's structure and ground state.", "The gap in r²SCAN is typically 20 to 30% too narrow, by our tests.", "r²SCAN can choose the wrong magnetic order, or give one to a crystal that really has none."], "caution": "The crystal's structure or ground state is in some doubt; see the notes after the results.", "structure": {"cell": {"a": 9.469, "b": 6.579, "c": 6.811, "beta": 104.99}, "sites": [["Gd", "4e", 0.2363, 0.0967, 0.1737], ["S", "4e", 0.3571, 0.5597, 0.2089], ["Cl", "4e", 0.0302, 0.1367, 0.8058], ["O", "4e", 0.2796, 0.0721, 0.5323], ["O", "4e", 0.281, 0.7458, 0.6961], ["O", "4e", 0.3462, 0.0579, 0.889], ["O", "4e", 0.4919, 0.0896, 0.2972]], "relaxed_in": "r²SCAN", "starting_structure": "a calculated one from the Materials Project"}, "values": {"sites": {"Gd": {"Vzz_1e21_V_per_m2": -10.8, "asymmetry": 0.36, "isotope": "155Gd", "quadrupole_coupling_size_MHz": 331, "highest_NQR_line_MHz": 169}, "S": {"Vzz_1e21_V_per_m2": 1.85, "asymmetry": 0.48, "isotope": "33S", "quadrupole_coupling_size_MHz": 3.1, "highest_NQR_line_MHz": 1.61}, "Cl": {"Vzz_1e21_V_per_m2": -8.45, "asymmetry": 0.54, "Vzz_axis": "at 84° to its shortest bond (to Gd)", "isotope": "35Cl", "quadrupole_coupling_size_MHz": 16.7, "highest_NQR_line_MHz": 8.74}, "O1": {"Vzz_1e21_V_per_m2": 13.9, "asymmetry": 0.26, "isotope": "17O", "quadrupole_coupling_size_MHz": 8.63, "highest_NQR_line_MHz": 2.55}, "O2": {"Vzz_1e21_V_per_m2": 13.9, "asymmetry": 0.16, "isotope": "17O", "quadrupole_coupling_size_MHz": 8.58, "highest_NQR_line_MHz": 2.56}, "O3": {"Vzz_1e21_V_per_m2": 13.9, "asymmetry": 0.23, "isotope": "17O", "quadrupole_coupling_size_MHz": 8.61, "highest_NQR_line_MHz": 2.56}, "O4": {"Vzz_1e21_V_per_m2": 13.9, "asymmetry": 0.07, "isotope": "17O", "quadrupole_coupling_size_MHz": 8.6, "highest_NQR_line_MHz": 2.58}}}, "ground_state": {"method": "r²SCAN", "program": "dft", "energy_above_hull_meV_per_atom": 0, "magnetic_order": "antiferromagnetic", "kind_of_order_is_decided_in_this_method": false}, "notes_on_the_results": {"notes": ["By Löwdin's projections, Cl's p orbital along the axis of Vzz holds 1.91 electrons, and the two across it 1.79 each on average. These counts move charge from anions to cations, so they compare only between sites with like neighbours, and to about 0.03 electron. In our tests an imbalance of under 0.2 electron followed the gradient poorly.", "The remaining notes are on the crystal's structure and ground state.", "The magnetic order is undecided, since the lowest states are too close to rank with confidence.", "The gap depends on the order: in r²SCAN and on the same k-points, another state, with a net moment of 3.5 μB per formula unit, has a gap that is 0.05 eV narrower."]}, "run_times": {"this_property": ["r²SCAN single point with electric field gradients (28 atoms, 90 k-points, spin-polarised): 65 s on 16 vCPUs (AMD EPYC).", "r²SCAN single point (28 atoms, 90 k-points, spin-polarised): 92 s on 16 vCPUs (AMD EPYC).", "Together these used 42 vCPU-minutes."]}}